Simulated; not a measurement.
{"formula": "Ce3Y2PuS6", "space_group": "C2/m", "property": "magnetic ground state among collinear orders", "method": {"name": "r²SCAN", "program": "dft", "known_error": "On compounds of Ce, Yb and the actinides in our tests, it told rightly whether a magnet has a net moment or is an antiferromagnet in 29 of 41, and gave moments to 30 of 43 that have no magnetic order."}, "notes": ["The moments are spins alone, and a site's is that within a sphere whose radius is about 0.4 of its atom's shortest bond.", "A label such as Ce1 counts that element's sites, in the structure's order.", "The polarisation is averaged over about 0.1 eV.", "r²SCAN leaves the 4f electron of trivalent Ce at the Fermi level, which can make an insulator a metal. A partly filled 4f shell has several states in r²SCAN, and a calculation can end in one that is up to 0.1 eV per atom above the lowest.", "A partly filled 5f shell has several states in r²SCAN, and a calculation can end in one that is up to 0.1 eV per atom above the lowest, with another gap and another ranking of the magnetic orders. In our tests, r²SCAN's volumes for metals with moments on plutonium ran from 6% too small to 10% too large.", "The moments on plutonium are the spins alone, without the orbital moment, which opposes the spin and is usually as large or larger. The real moments on plutonium, and their order, may be quite different, and in many such metals they vanish. With five 5f electrons plutonium's real moment is about 1 μB at most, and with six it is zero, so a larger spin here doesn't mean a larger real moment.", "Spin–orbit coupling, which is left out, splits the 5f bands of plutonium, and DFT can miss strong correlation in them, so the real states at the Fermi level may be quite different.", "r²SCAN can give a metal moments that are too large, or that the real one lacks, and can choose the wrong order.", "The moment on Ce is the spin alone, without the orbital moment, which opposes the spin and is usually larger."], "caution": "Some of these results are doubtful; see the notes after them.", "structure": {"cell": {"a": 6.928, "b": 12.044, "c": 6.99, "beta": 109.31}, "sites": [["Ce", "2a", 0, 0, 0], ["Ce", "4g", 0, 0.335, 0], ["Y", "4h", 0, 0.1667, 0.5], ["Pu", "2d", 0, 0.5, 0.5], ["S", "4i", 0.2406, 0, 0.7356], ["S", "8j", 0.2478, 0.3311, 0.7375]], "relaxed_in": "r²SCAN", "starting_structure": "a calculated one from the Alexandria database"}, "values": {"magnetic_order": "ferrimagnetic", "kind_of_order_is_decided_in_this_method": false, "net_moment_μB_per_formula_unit": 2.25, "magnetisation_T": 0.095, "site_moments_μB": {"Ce1": [0.97, -0.97], "Ce2": [1.03, 0.99], "Pu": [5.0, -5.0]}, "spin_polarisation_at_fermi_level_percent": 13, "list_of_orders": [{"order": "spins opposed in none of the Pu–Pu pairs at 6.92 Å, all at 6.93 Å, all of the Ce1–Ce2 pairs at 3.99 Å, all of the Ce2–Ce2 pairs at 4.02 Å and all of the Ce2–Pu pairs at 4.03 Å", "energy_meV_per_magnetic_atom": -39}, {"order": "spins opposed in none of the Pu–Pu pairs at 6.92 Å, all at 6.93 Å, half of the Ce1–Ce2 pairs at 3.99 Å, all of the Ce2–Ce2 pairs at 4.02 Å and all of the Ce2–Pu pairs at 4.03 Å", "energy_meV_per_magnetic_atom": -33}, {"order": "spins opposed in none of the Pu–Pu pairs at 6.92 Å, all at 6.93 Å, none of the Ce1–Ce2 pairs at 3.99 Å, all of the Ce2–Ce2 pairs at 4.02 Å and none of the Ce2–Pu pairs at 4.03 Å", "energy_meV_per_magnetic_atom": -31}, {"order": "Ce opposed to Pu (spins opposed in none of the Pu–Pu pairs at 6.92 Å, none at 6.93 Å, none of the Ce1–Ce2 pairs at 3.99 Å, none of the Ce2–Ce2 pairs at 4.02 Å and all of the Ce2–Pu pairs at 4.03 Å) with another filling of the orbitals", "energy_meV_per_magnetic_atom": -30}, {"order": "spins opposed in all of the Pu–Pu pairs at 6.92 Å, half at 6.93 Å, half of the Ce1–Ce2 pairs at 3.99 Å, half of the Ce2–Ce2 pairs at 4.02 Å and half of the Ce2–Pu pairs at 4.03 Å", "energy_meV_per_magnetic_atom": -20}, {"order": "Ce opposed to Pu (spins opposed in none of the Pu–Pu pairs at 6.92 Å, none at 6.93 Å, none of the Ce1–Ce2 pairs at 3.99 Å, none of the Ce2–Ce2 pairs at 4.02 Å and all of the Ce2–Pu pairs at 4.03 Å)", "energy_meV_per_magnetic_atom": 0}]}, "ground_state": {"method": "r²SCAN", "program": "dft", "energy_above_hull_meV_per_atom": 7}, "notes_on_the_results": {"notes": ["By their coarse meshes of k-points, the list's energies can be several meV off.", "The magnetic order is undecided, since the runs disagree on how the lowest states rank. One of them has opposed spins and no net moment, and the values are for another. Pu spins are parallel out to 6.93 Å, and opposed in all of the Pu–Pu pairs at 6.95 Å and in none at 6.99 Å. Ce spins are parallel out to 3.98 Å, and opposed in half of the Ce1–Ce2 pairs at 3.99 Å and in none of the Ce2–Ce2 pairs at 4.02 Å.", "This is the lowest state found from 19 collinear starts. The list's distances and energies, per Ce or Pu atom, are from rougher runs with fewer k-points, on the structure relaxed from parallel spins. The order that ends lowest has none of Pu–Pu at 6.92 Å, all at 6.93 Å, half of Ce1–Ce2 at 3.99 Å, none of Ce2–Ce2 at 4.02 Å and half of Ce2–Pu at 4.03 Å opposed. With the two compared states relaxed and with the full k-points, this state lies 13.3 meV per Ce or Pu atom below the state that parallel spins led to. Some spins of a parallel start turned over by themselves, so there is no relaxed parallel state to compare with. The list leaves out further states, from −28 up.", "Its bands and formation energy have no values with spin–orbit coupling, since the run with it ended with other moments than the run without, which may or may not be the coupling's doing.", "The sizes of their spin moments in μB with the coupling, and in brackets without it, are: Ce 1.00 (0.94 to 1.05), Pu 4.77 (5.00), net 3.50 (2.41) per formula unit."]}}